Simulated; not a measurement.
{"formula": "TlCuPO4", "space_group": "C2/c", "property": "Raman spectrum", "method": {"name": "harmonic modes at Γ, from force constants by displacements in r²SCAN, and Raman tensors by perturbation theory in PBEsol, with Placzek's formula for a powder's areas at 532 nm and 300 K, off resonance", "program": "The DFT code, with our own scripts for the modes, their symmetries and their areas", "known_error": "In our tests on 11 magnets with a gap, ten of them with a U, half of 62 measured Raman lines were met within 1.2%, and nine in ten within 3.8%."}, "notes": ["Strongest means of largest area. Widths aren't calculated, and a narrow line may stand taller.", "At third order the DFT code takes a magnet only in a GGA without a U, whose gap is usually far too narrow, and the response may then be several times too large. So the lines' areas, the permittivity and any longitudinal frequency are unsettled, and nothing that rests on them counts as a value.", "Only a few kinds of bond are examined in naming a mode's motion, so it may also stretch others.", "Scattering by magnons is left out.", "The vibrations are calculated without spin–orbit coupling, which can shift them with such heavy atoms.", "The remaining notes are on the crystal's structure and ground state.", "r²SCAN can choose the wrong magnetic order, or give one to a crystal that really has none."], "caution": "Some of these results are doubtful; see the notes after them.", "structure": {"cell": {"a": 6.737, "b": 6.938, "c": 17.953, "beta": 93.55}, "sites": [["Tl", "8f", 0.0076, 0.2056, 0.4378], ["Cu", "8f", 0.2484, 0.0755, 0.7494], ["P", "8f", 0.0299, 0.3259, 0.8538], ["O", "8f", 0.0937, 0.1409, 0.6602], ["O", "8f", 0.0944, 0.4888, 0.1616], ["O", "8f", 0.1252, 0.3314, 0.9322], ["O", "8f", 0.1965, 0.3252, 0.7948]], "relaxed_in": "r²SCAN", "starting_structure": "a calculated one from the Materials Project"}, "values": {"lines_allowed_by_symmetry": 42, "strongest_line_cm-1": null, "strongest_line_percent_of_area": null, "strongest_line_efficiency_1e-9_per_cm_per_sr": null, "total_efficiency_1e-9_per_cm_per_sr": null, "lines": [{"frequency_cm-1": 25, "symmetry": "Ag", "area_percent_of_strongest": null, "kinetic_energy_and_motion": "Tl 31%, Cu 28%, O 27%"}, {"frequency_cm-1": 28, "symmetry": "Bg", "area_percent_of_strongest": null, "kinetic_energy_and_motion": "Tl 57%, Cu 18%, O 17%"}, {"frequency_cm-1": 41, "symmetry": "Ag", "area_percent_of_strongest": null, "kinetic_energy_and_motion": "Tl 92%"}, {"frequency_cm-1": 42, "symmetry": "Bg", "area_percent_of_strongest": null, "kinetic_energy_and_motion": "Tl 86%"}, {"frequency_cm-1": 48, "symmetry": "Bg", "area_percent_of_strongest": null, "kinetic_energy_and_motion": "Tl 56%, Cu 21%, O 16%"}, {"frequency_cm-1": 58, "symmetry": "Ag", "area_percent_of_strongest": null, "kinetic_energy_and_motion": "Tl 94%"}, {"frequency_cm-1": 61, "symmetry": "Bg", "area_percent_of_strongest": null, "kinetic_energy_and_motion": "Tl 63%, Cu 17%"}, {"frequency_cm-1": 65, "symmetry": "Ag", "area_percent_of_strongest": null, "kinetic_energy_and_motion": "Tl 77%"}, {"frequency_cm-1": 93, "symmetry": "Bg", "area_percent_of_strongest": null, "kinetic_energy_and_motion": "Tl 35%, Cu 28%, O 26%"}, {"frequency_cm-1": 119, "symmetry": "Ag", "area_percent_of_strongest": null, "kinetic_energy_and_motion": "O 67%, P 23%; shifts PO₄ groups"}, {"frequency_cm-1": 122, "symmetry": "Ag", "area_percent_of_strongest": null, "kinetic_energy_and_motion": "Cu 69%, O 27%"}, {"frequency_cm-1": 126, "symmetry": "Bg", "area_percent_of_strongest": null, "kinetic_energy_and_motion": "O 81%, P 15%; shifts PO₄ groups"}, {"frequency_cm-1": 138, "symmetry": "Ag", "area_percent_of_strongest": null, "kinetic_energy_and_motion": "O 50%, Cu 49%"}, {"frequency_cm-1": 174, "symmetry": "Bg", "area_percent_of_strongest": null, "kinetic_energy_and_motion": "Cu 65%, O 23%"}, {"frequency_cm-1": 190, "symmetry": "Bg", "area_percent_of_strongest": null, "kinetic_energy_and_motion": "O 93%; turns PO₄ groups"}, {"frequency_cm-1": 196, "symmetry": "Ag", "area_percent_of_strongest": null, "kinetic_energy_and_motion": "O 67%, Cu 30%; turns PO₄ groups"}, {"frequency_cm-1": 221, "symmetry": "Ag", "area_percent_of_strongest": null, "kinetic_energy_and_motion": "O 95%; turns PO₄ groups"}, {"frequency_cm-1": 239, "symmetry": "Bg", "area_percent_of_strongest": null, "kinetic_energy_and_motion": "O 81%, Cu 18%; turns PO₄ groups"}, {"frequency_cm-1": 277, "symmetry": "Ag", "area_percent_of_strongest": null, "kinetic_energy_and_motion": "Cu 49%, O 49%"}, {"frequency_cm-1": 287, "symmetry": "Ag", "area_percent_of_strongest": null, "kinetic_energy_and_motion": "O 60%, P 38%; shifts PO₄ groups"}, {"frequency_cm-1": 289, "symmetry": "Bg", "area_percent_of_strongest": null, "kinetic_energy_and_motion": "Cu 64%, O 36%"}, {"frequency_cm-1": 318, "symmetry": "Bg", "area_percent_of_strongest": null, "kinetic_energy_and_motion": "O 86%; turns PO₄ groups"}, {"frequency_cm-1": 355, "symmetry": "Ag", "area_percent_of_strongest": null, "kinetic_energy_and_motion": "O 52%, Cu 35%"}, {"frequency_cm-1": 368, "symmetry": "Bg", "area_percent_of_strongest": null, "kinetic_energy_and_motion": "Cu 43%, O 38%, P 19%"}, {"frequency_cm-1": 383, "symmetry": "Ag", "area_percent_of_strongest": null, "kinetic_energy_and_motion": "O 95%; bends PO₄ groups"}, {"frequency_cm-1": 403, "symmetry": "Bg", "area_percent_of_strongest": null, "kinetic_energy_and_motion": "O 83%; bends PO₄ groups"}, {"frequency_cm-1": 482, "symmetry": "Bg", "area_percent_of_strongest": null, "kinetic_energy_and_motion": "O 96%; bends PO₄ groups"}, {"frequency_cm-1": 531, "symmetry": "Ag", "area_percent_of_strongest": null, "kinetic_energy_and_motion": "O 68%, P 32%; bends PO₄ groups"}, {"frequency_cm-1": 539, "symmetry": "Bg", "area_percent_of_strongest": null, "kinetic_energy_and_motion": "O 66%, P 28%; bends PO₄ groups"}, {"frequency_cm-1": 552, "symmetry": "Ag", "area_percent_of_strongest": null, "kinetic_energy_and_motion": "O 82%; bends PO₄ groups"}, {"frequency_cm-1": 584, "symmetry": "Ag", "area_percent_of_strongest": null, "kinetic_energy_and_motion": "O 90%; bends PO₄ groups"}, {"frequency_cm-1": 602, "symmetry": "Bg", "area_percent_of_strongest": null, "kinetic_energy_and_motion": "O 83%; bends PO₄ groups"}, {"frequency_cm-1": 624, "symmetry": "Bg", "area_percent_of_strongest": null, "kinetic_energy_and_motion": "O 78%, P 22%; bends PO₄ groups"}, {"frequency_cm-1": 644, "symmetry": "Ag", "area_percent_of_strongest": null, "kinetic_energy_and_motion": "O 76%, P 18%; bends PO₄ groups"}, {"frequency_cm-1": 863, "symmetry": "Ag", "area_percent_of_strongest": null, "kinetic_energy_and_motion": "O 69%, P 31%; stretches P–O antisymmetrically"}, {"frequency_cm-1": 867, "symmetry": "Bg", "area_percent_of_strongest": null, "kinetic_energy_and_motion": "O 68%, P 31%; stretches P–O antisymmetrically"}, {"frequency_cm-1": 948, "symmetry": "Ag", "area_percent_of_strongest": null, "kinetic_energy_and_motion": "O 89%; stretches P–O"}, {"frequency_cm-1": 950, "symmetry": "Bg", "area_percent_of_strongest": null, "kinetic_energy_and_motion": "O 91%; stretches P–O"}, {"frequency_cm-1": 994, "symmetry": "Ag", "area_percent_of_strongest": null, "kinetic_energy_and_motion": "O 63%, P 37%; stretches P–O antisymmetrically"}, {"frequency_cm-1": 1009, "symmetry": "Bg", "area_percent_of_strongest": null, "kinetic_energy_and_motion": "O 62%, P 37%; stretches P–O antisymmetrically"}, {"frequency_cm-1": 1128, "symmetry": "Bg", "area_percent_of_strongest": null, "kinetic_energy_and_motion": "O 57%, P 42%; stretches P–O antisymmetrically"}, {"frequency_cm-1": 1129, "symmetry": "Ag", "area_percent_of_strongest": null, "kinetic_energy_and_motion": "O 57%, P 43%; stretches P–O antisymmetrically"}], "optical_modes_by_where_symmetry_allows_them": {"Raman": "21Ag + 21Bg", "infrared": "20Au + 19Bu"}, "mean_electronic_permittivity_in_PBEsol": null}, "ground_state": {"method": "r²SCAN", "program": "dft", "energy_above_hull_meV_per_atom": 0, "magnetic_order": "antiferromagnetic"}, "notes_on_the_results": {"notes": ["Its lines under 50 cm⁻¹ aren't counted among the strongest, in the shares or in the efficiencies. They lie close to the laser's own line, and their areas go nearly as the inverse square of an unsure frequency. As calculated, and in percent of the strongest line above 50 cm⁻¹, those areas are 6 at 25, under 1 at 28, 1 at 41, under 1 at 42 and under 1 at 48 cm⁻¹.", "By the unsettled areas, the line of largest area above 50 cm⁻¹, at 863 cm⁻¹ and of symmetry Ag, has an efficiency of 3947 × 10⁻⁹ per cm and steradian, and 34% of the area of all the lines above 50 cm⁻¹. Together, they have 11617 × 10⁻⁹ per cm and steradian.", "In the vibration at 863 cm⁻¹, with the largest move of an atom taken as 0.1 Å, the first-order changes of length include −0.02 to +0.15 Å for P–O (1.51 to 1.59 Å long, and changing most at 1.59) and −0.04 to −0.01 Å for Cu–O (1.91 to 1.95 Å long, and changing most at 1.95).", "For the three strongest lines above 50 cm⁻¹ by the unsettled areas, the sites with at least 15% of the kinetic energy are: O4 (65%) and P (31%) in the Ag line at 863 cm⁻¹; O3 (53%) and O4 (35%) in the Ag line at 221 cm⁻¹; O3 (52%) and P (43%) in the Ag line at 1129 cm⁻¹. An element's sites are numbered in the structure's order.", "With a least direct gap of only 0.81 eV in PBEsol, the Raman strengths are rough, and in our test a gap of 1.2 eV gave ZnO the wrong strongest line. They grow fast as a gap narrows, so any error in the gap shows in them, and a laser of 2.33 eV that is near the real gap, or above it, gives other strengths, by resonance.", "In its harmonic spectrum, by frozen waves, a mode at Γ or on the zone's boundary is too soft, beside the calculation's noise, to be sure of its frequency or that it's real.", "The remaining notes are on the crystal's structure and ground state.", "Without a U, the gap in r²SCAN of a compound with moments on an open d shell can be several times too narrow."]}, "run_times": {"this_property": ["r²SCAN finite-difference Γ-point phonons with their ground state (28 atoms, 36 k-points, spin-polarised): 24 min on 16 vCPUs (Intel Xeon).", "PBEsol single point (28 atoms, 24 k-points, spin-polarised): 50 s on 4 vCPUs (Intel Xeon).", "PBEsol single point (28 atoms, 96 k-points, spin-polarised): 27 s on 16 vCPUs (AMD EPYC).", "PBEsol DFPT Raman tensors and χ⁽²⁾ with their ground state (28 atoms, 50 k-points, 128-point k-mesh for the field's response in a reduced basis, spin-polarised): 1.7 h on 16 vCPUs (Intel Xeon).", "PBEsol single point with band energies, 3 runs (28 atoms, 96 k-points, spin-polarised): from 53 s (bands at 15 k-points) to 88 s (bands at 72 k-points) on 16 vCPUs (Intel Xeon), summing to 3.6 min.", "Together these used 34 vCPU-hours."]}}